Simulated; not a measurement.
{"formula": "Fe2O(SO4)2·8H2O", "space_group": "P-1", "property": "relaxed structure and formation energy", "method": {"name": "r²SCAN+U+rVV10 (U = 2.5 eV on Fe)", "program": "dft", "known_error": "On molecular and organic crystals with hydrogen in our tests, none with a Hubbard U, it put 14 formation energies 0.1 eV per atom below their measured enthalpies, and made volumes 5% too small, on average. Its competing phases and elements may have used any of our builds. Put on one zero, their energies agreed within 0.13 meV per atom in nine of ten, but about one magnetic run in fifty ended in another state."}, "notes": ["The hull is built from a list of measured and predicted phases of these elements, in the same method. Most of those were relaxed by a learned potential and then loosely by DFT, which in a few left the potential's cell as it was.", "The energies of the metals with a U, and of O₂, F₂ and Cl₂, each have a shift that is fitted to measured formation enthalpies.", "The formation energy leaves out zero-point energy, which matters with so much hydrogen.", "A label such as Fe1 counts that element's sites, in the structure's order.", "The formation energy is relative to Fe's fitted energy, H₂ molecules, orthorhombic S₈ and O₂'s fitted energy.", "Our list of phases has no other structure of this formula, so none was compared.", "In our tests on oxides, the gap in r²SCAN with a U missed measured ones by 0.5 eV on average, and was about as often too wide as too narrow.", "r²SCAN+U+rVV10 can choose the wrong magnetic order, or give one to a crystal that really has none."], "structure": {"cell": {"a": 7.104, "b": 8.876, "c": 10.861, "alpha": 106.58, "beta": 89.07, "gamma": 91.28}, "sites": [["Fe", "2i", 0.1616, 0.1005, 0.0414], ["Fe", "2i", 0.199, 0.8287, 0.7355], ["H", "2i", 0.0079, 0.2631, 0.9028], ["H", "2i", 0.0761, 0.3063, 0.7227], ["H", "2i", 0.0178, 0.0538, 0.6771], ["H", "2i", 0.1427, 0.3762, 1.0061], ["H", "2i", 0.1433, 0.7058, 0.2678], ["H", "2i", 0.1599, 0.9734, 0.5642], ["H", "2i", 0.2443, 0.5985, -0.027], ["H", "2i", 0.2847, 0.3649, 0.5949], ["H", "2i", 0.2731, 0.1047, 0.433], ["H", "2i", 0.2961, 0.6479, 0.485], ["H", "2i", 0.3245, 0.5652, 0.7642], ["H", "2i", 0.3838, 0.3164, 0.7078], ["H", "2i", 0.3677, 0.5728, 0.0801], ["H", "2i", 0.3971, 0.959, 0.4236], ["H", "2i", 0.4718, 0.702, 0.8302], ["H", "2i", 0.4782, 0.711, 0.5698], ["S", "2i", 0.1927, 0.3717, 0.322], ["S", "2i", 0.4704, 0.9018, 0.1514], ["O", "2i", 0.0159, 0.6459, 0.6767], ["O", "2i", 0.0284, 0.7544, 0.2523], ["O", "2i", 0.0514, 0.2855, 0.9929], ["O", "2i", 0.0799, 0.9433, 0.8867], ["O", "2i", 0.0718, 0.951, 0.6303], ["O", "2i", 0.2452, 0.5364, 0.3382], ["O", "2i", 0.2667, 0.2744, 0.1955], ["O", "2i", 0.2873, 0.3827, 0.6879], ["O", "2i", 0.2746, 0.3149, 0.4243], ["O", "2i", 0.2789, 0.9401, 0.1191], ["O", "2i", 0.2889, 0.5176, 0.0087], ["O", "2i", 0.3127, 0.0324, 0.4795], ["O", "2i", 0.3376, 0.6782, 0.8153], ["O", "2i", 0.3429, 0.7251, 0.5635], ["O", "2i", 0.4157, 0.1474, 0.9684], ["O", "2i", 0.4423, 0.9559, 0.7592], ["O", "2i", 0.4543, 0.7762, 0.2139]], "relaxed_in": "r²SCAN+U+rVV10 (U = 2.5 eV on Fe)", "before_relaxation": {"source": "a measured one from the Crystallography Open Database", "space_group": "P-1", "cell": {"a": 7.217, "b": 9.143, "c": 10.935, "alpha": 107.37, "beta": 90.55, "gamma": 90.61}, "sites": [["Fe", "2i", 0.1617, 0.0978, 0.0429], ["Fe", "2i", 0.1955, 0.8309, 0.7393], ["H", "2i", 0.009, 0.261, 0.921], ["H", "2i", 0.038, 0.295, 0.729], ["H", "2i", 0.041, 0.04, 0.662], ["H", "2i", 0.128, 0.348, 0.997], ["H", "2i", 0.143, 0.712, 0.278], ["H", "2i", 0.163, 0.981, 0.583], ["H", "2i", 0.258, 0.596, 0.006], ["H", "2i", 0.287, 0.376, 0.624], ["H", "2i", 0.292, 0.082, 0.433], ["H", "2i", 0.298, 0.658, 0.514], ["H", "2i", 0.312, 0.596, 0.792], ["H", "2i", 0.356, 0.334, 0.718], ["H", "2i", 0.392, 0.54, 0.071], ["H", "2i", 0.401, 0.984, 0.446], ["H", "2i", 0.424, 0.703, 0.843], ["H", "2i", 0.448, 0.709, 0.577], ["S", "2i", 0.1911, 0.3597, 0.3256], ["S", "2i", 0.4803, 0.9086, 0.1455], ["O", "2i", 0.0121, 0.6636, 0.6695], ["O", "2i", 0.0529, 0.7582, 0.2569], ["O", "2i", 0.0559, 0.2757, 0.9878], ["O", "2i", 0.0743, 0.9425, 0.8877], ["O", "2i", 0.0932, 0.961, 0.6357], ["O", "2i", 0.2314, 0.5203, 0.3429], ["O", "2i", 0.2569, 0.2665, 0.198], ["O", "2i", 0.2824, 0.3876, 0.6953], ["O", "2i", 0.2834, 0.3073, 0.4244], ["O", "2i", 0.2899, 0.9395, 0.1101], ["O", "2i", 0.2939, 0.517, 0.024], ["O", "2i", 0.3103, 0.0118, 0.4602], ["O", "2i", 0.3241, 0.6824, 0.8212], ["O", "2i", 0.3363, 0.7219, 0.5701], ["O", "2i", 0.4101, 0.1465, 0.9726], ["O", "2i", 0.436, 0.947, 0.7724], ["O", "2i", 0.4706, 0.7949, 0.2133]]}}, "values": {"formation_energy_eV_per_atom": -1.28, "energy_above_hull_meV_per_atom": 4, "band_gap_eV": 3.01, "gap_is_direct": false, "least_direct_gap_eV": 3.07, "density_g_per_cm3": 2.35, "volume_Å3_per_atom": 8.87, "magnetic_order": "ferrimagnetic", "kind_of_order_is_decided_in_this_method": true, "net_moment_μB_per_formula_unit": 0.0, "dimensions_of_bonding": 1, "is_polar": false, "nearest_neighbours_Å": {"H–O": 0.97, "S–O": 1.46, "Fe–O": 1.87}, "neighbours": {"Fe1 and Fe2": "6 O at 1.87 to 2.09 Å [FeO₆ octahedron, uneven bonds, angles 78 to 100°]", "H1, H2, H3, H4, H6, H10 and H11": "1 O at 0.99 to 1.00 Å, facing 1 O at 1.59 to 1.71 Å (O–H···O 167 to 175°)", "H5, H7 and H13": "1 O at 0.97 Å, facing 1 O at 2.02 to 2.12 Å (O–H···O 133 to 151°)", "H8, H9, H12, H15 and H16": "1 O at 0.97 to 0.98 Å, facing 1 O at 1.78 to 1.89 Å (O–H···O 147 to 178°)", "H14": "1 O at 0.97 Å, facing 1 O at 2.32 Å (O–H···O 110°)", "S1 and S2": "4 O at 1.46 to 1.49 Å", "O1, O7, O10, O15 and O16": "1 S at 1.48 to 1.49 Å and 1 Fe at 2.02 to 2.06 Å (S–O–Fe 135 to 140°)", "O2, O8, O11 and O12": "2 H at 0.97 to 0.99 Å (105 to 109° apart)", "O3, O5, O13 and O14": "2 H at 0.98 to 1.00 Å (106 to 109° apart) and 1 Fe at 2.02 to 2.09 Å", "O4": "3 Fe (1 at 1.87, 1 at 1.94 and 1 at 1.95 Å)", "O6, O9 and O17": "1 S at 1.46 to 1.48 Å"}, "shortest_distances_of_other_pairs_Å": {"Fe–Fe": 2.87}, "lowest_mixture_of_other_formulas": [{"formula": "Fe2O(SO4)2·7H2O", "space_group": "P-1", "share_of_atoms": 0.919, "formation_energy_eV_per_atom": -1.301, "structure_is_from": "the Materials Project"}, {"formula": "H2O", "space_group": "R-3", "share_of_atoms": 0.081, "formation_energy_eV_per_atom": -1.085, "structure_is_from": "the Materials Project"}], "energy_above_that_mixture_meV_per_atom": 4}, "measured": ["Measured at an unlisted temperature: a = 7.217 Å, b = 9.143 Å, c = 10.935 Å, α = 107.37°, β = 90.55° and γ = 90.61° (Ventruti et al., Mineralogical Magazine 79, 11, 2015; COD 9017909). The relaxed volume is 4.7% smaller. In the measured cell, the relaxed fractional coordinates put every atom but H within 0.24 Å of its measured place, and every H within 0.39 Å. A measured place of H is often rough, above all where it was found with X-rays, which hardly see H and put it too near the atom that it is bonded to.", "Measured: density 2.28 g/cm³ (hohmannite, X-ray cell).", "Measured: density 2.25 g/cm³ (hohmannite, X-ray density from cell).", "Measured: density 2.255 g/cm³ (hohmannite, measured specific gravity).", "Measured: volume 9.30 Å³/atom (diffraction)."], "notes_on_the_results": {"notes": ["DFT reaches this structure both by itself and after a learned potential has taken the relaxation's first steps. No distortion of lower symmetry was looked for, except any that an order of spins or orbitals brings, so the crystal may be unstable against one.", "Through its 6 O, Fe1 shares an edge with 1 Fe, and corners with 2 Fe (Fe–O–Fe 129 to 135°) and 3 S. Through its 6 O, Fe2 shares corners with 2 Fe (Fe–O–Fe 129 to 135°) and 2 S. Through its 4 O, S1 shares corners with 2 Fe. Through its 4 O, S2 shares corners with 3 Fe.", "The strongest bonds, judged by their lengths, form chains and separate H₂O groups, and the shortest contact between those is H–O at 1.59 Å. Between atoms other than H it is O–O at 2.58 Å.", "The relaxed crystal is itself among the listed phases, and the Materials Project or the COD lists a sample in its space group.", "Its opposed Fe moments are equal, as in an antiferromagnet, and it counts as ferrimagnetic only because no symmetry relates their sites.", "Occupations of the d shells' natural orbitals, out of 1 for each spin, with U = 2.5 eV on Fe: Fe1, majority 1.00 × 3, 0.99 × 2 and minority 0.27, 0.21, 0.10, 0.09, 0.08; Fe2, majority 1.00, 0.99 × 4 and minority 0.25, 0.21, 0.11, 0.10, 0.07.", "The band gap runs from the top of the valence bands at the zone-boundary point k = (0.5, −0.5, 0) in the spin of the positive moments to the bottom of the conduction bands at a point near k = (0.33, 0.07, −0.07) in the other. The least direct gap within one spin lies at the zone-boundary point k = (0.5, −0.5, 0). Here k is in the reciprocal axes of the conventional cell."]}, "run_times": {"relaxation_and_ground_state": ["The learned potential PET-OMat, first guess at the structure, which DFT may not use (74 atoms): 35 s on 4 vCPUs (AMD EPYC).", "r²SCAN+U+rVV10 single point, 5 runs (spin-polarised): from 18 s (74 atoms, 18 k-points) to 30 s (148 atoms, 9 k-points, light settings) on 16 vCPUs (AMD EPYC), summing to 2.0 min.", "r²SCAN+U+rVV10 single point, 2 runs (74 atoms, 18 k-points, spin-polarised): 48 s (light settings) and 87 s on 4 vCPUs (Intel Xeon 6975P-C).", "r²SCAN+U+rVV10 single point (148 atoms, 9 k-points, spin-polarised, light settings): 4 s on one H100 GPU.", "r²SCAN+U+rVV10 relaxation (74 atoms, 18 k-points, spin-polarised, 11 steps): 8 s on one H100 GPU.", "r²SCAN+U+rVV10 relaxation, 2 runs (74 atoms, spin-polarised): 43 s (12 k-points, 12 steps) and 78 s (72 k-points, 2 steps) on 16 vCPUs (AMD EPYC).", "r²SCAN+U+rVV10 single point, 33 runs (light settings): from 14 s (74 atoms, 18 k-points) to 32 s (148 atoms, 8 k-points, spin-polarised) on 16 vCPUs (AMD EPYC), summing to 14 min.", "r²SCAN+U+rVV10 relaxation, 4 runs (spin-polarised): from 68 s (74 atoms, 18 k-points, 10 steps) to 2.1 min (148 atoms, 36 k-points, 2 steps) on 16 vCPUs (AMD EPYC), summing to 6.1 min.", "r²SCAN+U+rVV10 single point with band energies, 2 runs (74 atoms, 72 k-points, spin-polarised): 1.8 min (bands at 61 k-points) and 2.4 min (bands at 98 k-points) on 16 vCPUs (AMD EPYC).", "Together these used 7.8 vCPU-hours and 12 s of an H100."]}}